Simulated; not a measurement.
{"material": "PbSnO₃/SrZr₀.₇₅Sn₀.₂₅O₃ on PbSnO₃(001)", "family": "junctions of perovskite oxides", "design": {"substrate": "PbSnO3", "face": "001", "first": "PbSnO3", "second": "SrZr0.75Sn0.25O3"}, "junction": "PbSnO₃/SrZr₀.₇₅Sn₀.₂₅O₃ on PbSnO₃(001)", "structure": "perovskite", "substrate": "PbSnO₃", "face": "(001)", "method": {"program": "dft", "version": "0.2.0 for most permittivities and relaxations of superlattices", "settings": "PAW at 520 eV. Each layer is relaxed in r²SCAN as a strained bulk crystal. Its band edges are those of a dielectric-dependent hybrid, which is PBE0 with its share of exact exchange set once to the inverse of the layer's electronic permittivity in r²SCAN. r²SCAN adds the shifts from a finer k-mesh and from spin–orbit coupling. The potentials at the atoms of an r²SCAN superlattice line up the two layers, whose middles are held while the interfaces relax, and the barriers are the mean of its two interfaces'."}, "check_against_measurements": {"summary": "The barrier for holes was compared with five measured junctions (Schafranek et al., 2011; Treske et al., 2015; Baniecki et al., 2017; Kim et al., 2019; Hoffmann et al., 2026), which are too few for a verdict. Two of the five are photoemission values that their authors think 0.3 and 0.4 eV too small, and two more junctions were left out since laboratories disagree. Its mean error was 0.58 eV in a value, more than the measured values' mean size of 0.34 eV, and 0.43 eV in a change between two junctions, which beats predicting no change (0.73 eV) only through one of the five. Two barriers calculated as 1.1 eV were measured as 0.16 and 0.30 eV, and one calculated as −0.54 eV as 0.15 eV. HSE06, which hadn't been chosen beforehand, did better on the same five, with 0.37 eV in a value and 0.16 eV in a change. The barrier for electrons did worse than predicting no change, with a mean error of 1.2 eV on six junctions, whose values were derived from valence offsets and gaps, or from tunnelling fits that their authors call underestimates (Kim et al., 2017 and 2019; Cho et al., 2021). Alloys and the gaps are unchecked.", "properties": {"barrier for holes": {"bar": "missed, with too few cases, an error in a change of 0.43 eV, against a bar of 0.35 and 0.73 for predicting no change, and an error in a value of 0.58 eV, against a bar of 0.17", "least_change_taken_as_resolved": "0.75 eV"}}, "failed": {"barrier for electrons": "an error in a change of 0.83 eV, against a bar of 0.13 and 0.27 for predicting no change"}}, "warnings": "An alloy is one small ordered cell, the interfaces are undoped, and the atoms don't vibrate. Whether a layer could be grown, or would relax its strain, separate or take another structure, is untested. Each bulk layer keeps a centre of inversion, so a ferroelectric is calculated unpolarised. The superlattice's free planes can polarise. In five junctions with a titanate, barring their moves in the plane changed the r²SCAN line-up by up to 0.05 eV. Relaxed in the DFT code's r²SCAN, eleven alloys' lattice constants lay from 0.1% below to 0.8% above the interpolated ones, so an alloy's strains can be out by that much. Two B cations in equal amounts are in rock-salt order, whose gap may be far from a random alloy's. The layers share an AO plane at one interface and a BO₂ plane at the other, and the barriers are the mean of the two. Those planes leave no charge even where the cations' valences differ, so any electron gas is left out.", "definitions": "The barrier for electrons is the second layer's conduction edge less the first's, and that for holes is the first's valence edge less the second's. Of the four methods, the last is the result, and the only one that the check against measurements speaks of. The substrate only sets the lattice in the plane. Strain is positive under tension, against a lattice that in an alloy is interpolated linearly between calculated ones.", "barriers_from_the_first_layer_into_the_second_eV": {"r²SCAN": {"electrons": 1.771, "holes": 0.602}, "HSE06": {"electrons": 1.935, "holes": 0.801}, "dielectric-dependent hybrid": {"electrons": 2.146, "holes": 1.134}, "that hybrid with spin–orbit coupling": {"electrons": 2.175, "holes": 1.121}}, "calculated_alignment": "straddling (type I)", "layers": [{"material": "PbSnO₃", "is_an_ordered_model_of_an_alloy": false, "strains_along_the_cell_vectors_in_the_plane_percent": [0.0, 0.0], "principal_strains_in_the_plane_percent": [0.0, 0.0], "strain_along_the_growth_percent": -0.24, "mean_bonds_A": {"Sn–O": 2.066}, "mean_B_O_B_angles_degrees": {"in the plane": 160.4, "across the plane": 159.3}, "electronic_permittivity_r2scan": 5.58, "share_of_exact_exchange": 0.179, "orbitals_of_the_edges_r2scan": {"valence": {"O 2p": 0.794, "Pb 6s": 0.194, "Pb 6p": 0.005}, "conduction": {"O 2s": 0.125, "O 2p": 0.263, "Sn 5s": 0.56, "Pb 6s": 0.045, "Pb 6p": 0.006}}, "gap_eV": {"r²SCAN": 2.191, "HSE06": 2.878, "dielectric-dependent hybrid": 3.022, "that hybrid with spin–orbit coupling": 3.003}, "structure_before_relaxing_A": {"symbols": ["O", "O", "O", "O", "O", "O", "O", "O", "O", "O", "O", "O", "Sn", "Sn", "Sn", "Sn", "Pb", "Pb", "Pb", "Pb"], "cell": [[5.759, 0.0, 0.0], [0.0, 5.759, 0.0], [0.0, 0.0, 8.144]], "positions": [[1.295775, 1.583725, -0.203611], [4.175275, 1.295775, 0.203611], [1.583725, 4.463225, -0.203611], [4.463225, 4.175275, 0.203611], [0.287934, 0.0, 2.036], [2.591566, 2.8795, 2.036], [1.295775, 1.583725, 4.275611], [4.175275, 1.295775, 3.868389], [1.583725, 4.463225, 4.275611], [4.463225, 4.175275, 3.868389], [-0.287934, 0.0, 6.108], [3.167434, 2.8795, 6.108], [0.0, 0.0, 0.0], [2.8795, 2.8795, 0.0], [0.0, 0.0, 4.072], [2.8795, 2.8795, 4.072], [2.8795, 0.0, 2.036], [0.0, 2.8795, 2.036], [2.8795, 0.0, 6.108], [0.0, 2.8795, 6.108]]}, "structure_after_relaxing_A": {"symbols": ["O", "O", "O", "O", "O", "O", "O", "O", "O", "O", "O", "O", "Sn", "Sn", "Sn", "Sn", "Pb", "Pb", "Pb", "Pb"], "cell": [[5.759, 0.0, 0.0], [0.0, 5.759, 0.0], [0.0, 0.0, 8.124748]], "positions": [[1.300225, 1.57681, 7.831419], [4.179725, 1.30269, 0.293329], [1.579275, 4.45631, 7.831419], [4.458775, 4.18219, 0.293329], [0.369822, 0.029134, 2.031187], [2.509678, 2.908634, 2.031187], [1.300225, 1.57681, 4.355703], [4.179725, 1.30269, 3.769045], [1.579275, 4.45631, 4.355703], [4.458775, 4.18219, 3.769045], [5.389178, -0.029134, 6.093561], [3.249322, 2.850366, 6.093561], [0.0, -0.0, 0.0], [2.8795, 2.8795, 0.0], [0.0, -0.0, 4.062374], [2.8795, 2.8795, 4.062374], [2.92934, -0.06949, 2.031187], [-0.04984, 2.81001, 2.031187], [2.82966, 0.06949, 6.093561], [0.04984, 2.94899, 6.093561]]}}, {"material": "SrZr₀.₇₅Sn₀.₂₅O₃", "is_an_ordered_model_of_an_alloy": true, "strains_along_the_cell_vectors_in_the_plane_percent": [-0.54, -0.54], "principal_strains_in_the_plane_percent": [-0.54, -0.54], "strain_along_the_growth_percent": 0.35, "mean_bonds_A": {"Zr–O": 2.091, "Sn–O": 2.066}, "mean_B_O_B_angles_degrees": {"in the plane": 156.5, "across the plane": 157.7}, "electronic_permittivity_r2scan": 4.13, "share_of_exact_exchange": 0.242, "orbitals_of_the_edges_r2scan": {"valence": {"O 2p": 0.99}, "conduction": {"O 2p": 0.025, "Zr 4d": 0.972}}, "gap_eV": {"r²SCAN": 4.564, "HSE06": 5.614, "dielectric-dependent hybrid": 6.302, "that hybrid with spin–orbit coupling": 6.299}, "structure_before_relaxing_A": {"symbols": ["O", "O", "O", "O", "O", "O", "O", "O", "O", "O", "O", "O", "Zr", "Zr", "Zr", "Sn", "Sr", "Sr", "Sr", "Sr"], "cell": [[5.759, 0.0, 0.0], [0.0, 5.759, 0.0], [0.0, 0.0, 8.214417]], "positions": [[1.295775, 1.583725, -0.205368], [4.175275, 1.295775, 0.205368], [1.583725, 4.463225, -0.205368], [4.463225, 4.175275, 0.205368], [0.28794, 0.0, 2.053604], [2.59156, 2.8795, 2.053604], [1.295775, 1.583725, 4.312576], [4.175275, 1.295775, 3.90184], [1.583725, 4.463225, 4.312576], [4.463225, 4.175275, 3.90184], [-0.28794, 0.0, 6.160812], [3.16744, 2.8795, 6.160812], [0.0, 0.0, 0.0], [2.8795, 2.8795, 0.0], [0.0, 0.0, 4.107208], [2.8795, 2.8795, 4.107208], [2.8795, 0.0, 2.053604], [0.0, 2.8795, 2.053604], [2.8795, 0.0, 6.160812], [0.0, 2.8795, 6.160812]]}, "structure_after_relaxing_A": {"symbols": ["O", "O", "O", "O", "O", "O", "O", "O", "O", "O", "O", "O", "Zr", "Zr", "Zr", "Sn", "Sr", "Sr", "Sr", "Sr"], "cell": [[5.759, 0.0, 0.0], [-0.0, 5.759, 0.0], [0.003415, 0.004641, 8.216512]], "positions": [[1.199427, 1.689392, 7.920966], [4.075315, 1.196099, 0.291912], [1.6871, 4.567542, 7.924601], [4.562988, 4.07425, 0.295546], [0.396628, 0.094603, 2.057394], [2.485786, 2.965686, 2.069725], [1.273515, 1.630488, 4.41186], [4.129739, 1.271652, 3.812813], [1.632676, 4.491989, 4.4037], [4.4889, 4.133153, 3.804653], [5.365787, -0.089962, 6.159119], [3.276629, 2.797956, 6.146787], [-0.0, -0.0, 0.0], [2.8795, 2.8795, 0.0], [0.001707, 0.002321, 4.108256], [2.881207, 2.881821, 4.108256], [2.905848, -0.158968, 2.073338], [-0.031705, 2.725829, 2.069519], [2.856566, 0.163609, 6.143174], [0.03512, 3.037813, 6.146993]]}}], "superlattice": {"thicknesses_A": {"PbSnO₃": 22.3, "SrZr₀.₇₅Sn₀.₂₅O₃": 26.7}, "atoms_held": [1, 3, 6, 8, 11, 14, 17, 20, 23, 26, 29, 31, 34, 36, 39, 42, 45, 48, 51, 53, 56, 59, 63, 66, 70, 73, 76, 79, 82, 85, 89, 92, 95, 98, 102, 105, 108, 111, 115, 118], "structure_before_relaxing_A": {"symbols": ["O", "O", "O", "O", "O", "O", "O", "O", "O", "O", "O", "O", "O", "O", "O", "O", "O", "O", "O", "O", "O", "O", "O", "O", "O", "O", "O", "O", "O", "O", "O", "O", "O", "Sn", "Sn", "Sn", "Sn", "Sn", "Sn", "Sn", "Sn", "Sn", "Sn", "Sn", "Pb", "Pb", "Pb", "Pb", "Pb", "Pb", "Pb", "Pb", "Pb", "Pb", "Pb", "O", "O", "O", "O", "O", "O", "O", "O", "O", "O", "O", "O", "O", "O", "O", "O", "O", "O", "O", "O", "O", "O", "O", "O", "O", "O", "O", "O", "O", "O", "O", "O", "O", "O", "O", "O", "O", "O", "O", "Zr", "Zr", "Zr", "Zr", "Zr", "Zr", "Zr", "Zr", "Zr", "Zr", "Sn", "Sn", "Sn", "Sr", "Sr", "Sr", "Sr", "Sr", "Sr", "Sr", "Sr", "Sr", "Sr", "Sr", "Sr", "Sr"], "cell": [[5.759, 0.0, 0.0], [0.0, 5.759, 0.0], [0.011099, 0.015083, 49.046721]], "positions": [[1.311324, 1.591893, 48.753392], [1.300225, 1.57681, 7.831419], [1.300225, 1.57681, 15.956167], [4.179725, 1.30269, 8.418077], [4.179725, 1.30269, 16.542825], [1.590374, 4.471393, 48.753392], [1.579275, 4.45631, 7.831419], [1.579275, 4.45631, 15.956167], [4.458775, 4.18219, 8.418077], [4.458775, 4.18219, 16.542825], [0.369822, 0.029134, 2.031187], [0.369822, 0.029134, 10.155935], [0.369822, 0.029134, 18.280683], [2.509678, 2.908634, 2.031187], [2.509678, 2.908634, 10.155935], [2.509678, 2.908634, 18.280683], [1.300225, 1.57681, 4.355703], [1.300225, 1.57681, 12.480451], [1.300225, 1.57681, 20.605199], [4.179725, 1.30269, 3.769045], [4.179725, 1.30269, 11.893793], [4.179725, 1.30269, 20.018541], [1.579275, 4.45631, 4.355703], [1.579275, 4.45631, 12.480451], [1.579275, 4.45631, 20.605199], [4.458775, 4.18219, 3.769045], [4.458775, 4.18219, 11.893793], [4.458775, 4.18219, 20.018541], [5.389178, 5.729866, 6.093561], [5.389178, 5.729866, 14.218309], [3.249322, 2.850366, 6.093561], [3.249322, 2.850366, 14.218309], [3.249322, 2.850366, 22.343057], [0.0, 0.0, 0.0], [5.759, 5.759, 8.124748], [5.759, 5.759, 16.249496], [2.8795, 2.8795, 8.124748], [2.8795, 2.8795, 16.249496], [5.759, 5.759, 4.062374], [5.759, 5.759, 12.187122], [5.759, 5.759, 20.31187], [2.8795, 2.8795, 4.062374], [2.8795, 2.8795, 12.187122], [2.8795, 2.8795, 20.31187], [2.92934, 5.68951, 2.031187], [2.92934, 5.68951, 10.155935], [2.92934, 5.68951, 18.280683], [5.70916, 2.81001, 2.031187], [5.70916, 2.81001, 10.155935], [5.70916, 2.81001, 18.280683], [2.82966, 0.06949, 6.093561], [2.82966, 0.06949, 14.218309], [0.04984, 2.94899, 6.093561], [0.04984, 2.94899, 14.218309], [0.04984, 2.94899, 22.343057], [1.196866, 1.685911, 24.101639], [1.200281, 1.690552, 32.318151], [1.203696, 1.695193, 40.534663], [4.076169, 1.197259, 24.689097], [4.079584, 1.2019, 32.905609], [4.082999, 1.206541, 41.122121], [4.075315, 1.196099, 0.291912], [1.684539, 4.564061, 24.105274], [1.687954, 4.568702, 32.321786], [1.691369, 4.573343, 40.538298], [4.563842, 4.07541, 24.692731], [4.567257, 4.080051, 32.909243], [4.570672, 4.084692, 41.125755], [4.562988, 4.07425, 0.295546], [0.397482, 0.095763, 26.454579], [0.400897, 0.100404, 34.671091], [0.404312, 0.105045, 42.887603], [2.48664, 2.966846, 26.46691], [2.490055, 2.971487, 34.683422], [2.49347, 2.976128, 42.899934], [1.274369, 1.631648, 28.809045], [1.277784, 1.636289, 37.025557], [1.281199, 1.64093, 45.242069], [4.130593, 1.272812, 28.209998], [4.134008, 1.277453, 36.42651], [4.137423, 1.282094, 44.643022], [1.63353, 4.493149, 28.800885], [1.636945, 4.49779, 37.017397], [1.64036, 4.502431, 45.233909], [4.489754, 4.134313, 28.201838], [4.493169, 4.138954, 36.41835], [4.496584, 4.143595, 44.634862], [5.363226, 5.665557, 22.339792], [5.366641, 5.670198, 30.556304], [5.370056, 5.674839, 38.772816], [5.373471, 5.67948, 46.989328], [3.277483, 2.799116, 30.543972], [3.280898, 2.803757, 38.760484], [3.284313, 2.808398, 46.976996], [5.759854, 5.76016, 24.397185], [5.763269, 5.764801, 32.613697], [5.766684, 5.769442, 40.830209], [2.880354, 2.88066, 24.397185], [2.883769, 2.885301, 32.613697], [2.887184, 2.889942, 40.830209], [2.8795, 2.8795, -0.0], [5.761561, 5.762481, 28.505441], [5.764976, 5.767122, 36.721953], [5.768391, 5.771763, 44.938465], [2.882061, 2.882981, 28.505441], [2.885476, 2.887622, 36.721953], [2.888891, 2.892263, 44.938465], [2.906702, 5.601192, 26.470523], [2.910117, 5.605833, 34.687035], [2.913532, 5.610474, 42.903547], [5.728149, 2.726989, 26.466704], [5.731564, 2.73163, 34.683216], [5.734979, 2.736271, 42.899728], [2.854005, 0.160128, 22.323847], [2.85742, 0.164769, 30.540359], [2.860835, 0.16941, 38.756871], [2.86425, 0.174051, 46.973383], [0.035974, 3.038973, 30.544178], [0.039389, 3.043614, 38.76069], [0.042804, 3.048255, 46.977202]]}, "structure_after_relaxing_A": {"symbols": ["O", "O", "O", "O", "O", "O", "O", "O", "O", "O", "O", "O", "O", "O", "O", "O", "O", "O", "O", "O", "O", "O", "O", "O", "O", "O", "O", "O", "O", "O", "O", "O", "O", "Sn", "Sn", "Sn", "Sn", "Sn", "Sn", "Sn", "Sn", "Sn", "Sn", "Sn", "Pb", "Pb", "Pb", "Pb", "Pb", "Pb", "Pb", "Pb", "Pb", "Pb", "Pb", "O", "O", "O", "O", "O", "O", "O", "O", "O", "O", "O", "O", "O", "O", "O", "O", "O", "O", "O", "O", "O", "O", "O", "O", "O", "O", "O", "O", "O", "O", "O", "O", "O", "O", "O", "O", "O", "O", "O", "Zr", "Zr", "Zr", "Zr", "Zr", "Zr", "Zr", "Zr", "Zr", "Zr", "Sn", "Sn", "Sn", "Sr", "Sr", "Sr", "Sr", "Sr", "Sr", "Sr", "Sr", "Sr", "Sr", "Sr", "Sr", "Sr"], "cell": [[5.759, 0.0, 0.0], [0.0, 5.759, 0.0], [0.011099, 0.015083, 49.046721]], "positions": [[1.292697, 1.59194, 48.705576], [1.300225, 1.57681, 7.831419], [1.301113, 1.575749, 15.953076], [4.179725, 1.30269, 8.418077], [4.184867, 1.30606, 16.541098], [1.592835, 4.495276, 48.694716], [1.579275, 4.45631, 7.831419], [1.575395, 4.451179, 15.95562], [4.458775, 4.18219, 8.418077], [4.464892, 4.177106, 16.542194], [0.336755, -0.13547, 2.022522], [0.369822, 0.029134, 10.155935], [0.365848, 0.056898, 18.27929], [2.592841, 2.800468, 2.043167], [2.509678, 2.908634, 10.155935], [2.504182, 2.864531, 18.277384], [1.33304, 1.546953, 4.357096], [1.300225, 1.57681, 12.480451], [1.297983, 1.579775, 20.631704], [4.173277, 1.288304, 3.791209], [4.179725, 1.30269, 11.893793], [4.144842, 1.271173, 20.045014], [1.552518, 4.432392, 4.36299], [1.579275, 4.45631, 12.480451], [1.609299, 4.486551, 20.609638], [4.474275, 4.171694, 3.79112], [4.458775, 4.18219, 11.893793], [4.463829, 4.175795, 20.013699], [5.391515, 5.697432, 6.096298], [5.389178, 5.729866, 14.218309], [3.251077, 2.825989, 6.096635], [3.249322, 2.850366, 14.218309], [3.217828, 2.810985, 22.333006], [0.006241, 0.020975, -0.040482], [5.759, 5.759, 8.124748], [5.760461, 5.756783, 16.247092], [2.8795, 2.8795, 8.124748], [2.880038, 2.88269, 16.247824], [5.764437, 5.781262, 4.066188], [5.759, 5.759, 12.187122], [5.764417, 5.746487, 20.308081], [2.879536, 2.898889, 4.072233], [2.8795, 2.8795, 12.187122], [2.877285, 2.894863, 20.305758], [2.932964, 5.891059, 2.029488], [2.92934, 5.68951, 10.155935], [2.93441, 5.72273, 18.289867], [5.706615, 3.035526, 2.027862], [5.70916, 2.81001, 10.155935], [5.710945, 2.794529, 18.266225], [2.829535, 0.110048, 6.093462], [2.82966, 0.06949, 14.218309], [0.050903, 2.996873, 6.094423], [0.04984, 2.94899, 14.218309], [0.053944, 2.886444, 22.32427], [1.189895, 1.712376, 24.151891], [1.200281, 1.690552, 32.318151], [1.203161, 1.696521, 40.533607], [4.0883, 1.22076, 24.6861], [4.079584, 1.2019, 32.905609], [4.081384, 1.207252, 41.118199], [4.130641, 1.221312, 0.188445], [1.730546, 4.619366, 24.173126], [1.687954, 4.568702, 32.321786], [1.69126, 4.575797, 40.536772], [4.543047, 4.115117, 24.744393], [4.567257, 4.080051, 32.909243], [4.571775, 4.085133, 41.122339], [4.544712, 4.11912, 0.174979], [0.391297, 0.113247, 26.453278], [0.400897, 0.100404, 34.671091], [0.399241, 0.10954, 42.886469], [2.488039, 2.957467, 26.47806], [2.490055, 2.971487, 34.683422], [2.494371, 2.981059, 42.89051], [1.276368, 1.63215, 28.814266], [1.277784, 1.636289, 37.025557], [1.274397, 1.652291, 45.222314], [4.133682, 1.276422, 28.219641], [4.134008, 1.277453, 36.42651], [4.129029, 1.28215, 44.641068], [1.634712, 4.495186, 28.79925], [1.636945, 4.49779, 37.017397], [1.642536, 4.511578, 45.213803], [4.491365, 4.136039, 28.205418], [4.493169, 4.138954, 36.41835], [4.498545, 4.144406, 44.639142], [5.397387, 5.782555, 22.324695], [5.367295, 5.669713, 30.557283], [5.370056, 5.674839, 38.772816], [5.387786, 5.70769, 46.983463], [3.278545, 2.802306, 30.547315], [3.280898, 2.803757, 38.760484], [3.266793, 2.823115, 46.957345], [5.764381, 5.740337, 24.399788], [5.763269, 5.764801, 32.613697], [5.765442, 5.771195, 40.828716], [2.886679, 2.892388, 24.421939], [2.883769, 2.885301, 32.613697], [2.887602, 2.891912, 40.82519], [2.864928, 2.910416, -0.044695], [5.762047, 5.76293, 28.507136], [5.764976, 5.767122, 36.721953], [5.767671, 5.776066, 44.936396], [2.883898, 2.88505, 28.512288], [2.885476, 2.887622, 36.721953], [2.883758, 2.896578, 44.922091], [2.907673, 5.611782, 26.471564], [2.910117, 5.605833, 34.687035], [2.90946, 5.614223, 42.899154], [5.730713, 2.717504, 26.475426], [5.731564, 2.73163, 34.683216], [5.735109, 2.73886, 42.897698], [2.863944, 0.14353, 22.32539], [2.857949, 0.165209, 30.54127], [2.860835, 0.16941, 38.756871], [2.860042, 0.172447, 46.964288], [0.035702, 3.039019, 30.5458], [0.039389, 3.043614, 38.76069], [0.033802, 3.039152, 46.975412]]}}, "run_times": ["r²SCAN relaxation of a strained layer in the DFT code, 4 runs (20 atoms): 37 to 63 s each on 16 vCPUs (AMD EPYC).", "r²SCAN bands and permittivity of a strained layer in the DFT code, 2 runs (20 atoms): 93 to 135 s each on 16 vCPUs (AMD EPYC).", "r²SCAN, HSE06, dielectric-dependent hybrid and spin–orbit levels of a strained layer in the DFT code, 2 runs (20 atoms): 162 to 230 s each on 16 vCPUs (AMD EPYC, Intel Xeon).", "r²SCAN relaxation of the superlattice (120 atoms): 222 s on 16 vCPUs (AMD EPYC)."]}